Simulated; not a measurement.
{"formula": "BaSrCuSi3", "space_group": "Fmmm", "property": "optical response and colour of a metal", "method": {"name": "r²SCAN", "program": "dft", "known_error": "In our tests on 21 metals, its reflectance near 633 nm missed the measured one by 4 percentage points in the median, but by 19 to 28 in copper, TiN and AuAl₂, and in an earlier test by 38 in VN."}, "notes": ["The spectrum is that of independent particles, without local fields or spin–orbit coupling. The free electrons' damping isn't calculated, but taken as 0.1 eV. The transitions between bands are smeared by 0.1 eV, and their lifetimes, which would smooth peaks and dips, are left out.", "A reflectance is a flat surface's at normal incidence, and the colour is that of its mirror reflection in daylight. They and ε are means over polarisations. The film is free-standing and has that mean ε, and the sunlight is AM1.5G. The sphere is far smaller than the wavelength, and a value for a range is a mean over photon energy. The dip is the lowest clear local minimum from 390 to 750 nm, and its place is only rough.", "The lowest plasmon is taken as the first energy at which ε₁ rises through zero with an ε₂ under 2, or under 5 if that zero is sharp. The strongest peak of energy loss can lie far higher. Over 8 eV ε₁ often grazes zero, so the plasmon can be many eV wide, and another zero could have counted. Its energy hasn't been tested against measurement."], "values": {"unscreened_plasma_energy_of_free_electrons_eV": 1.64, "least_unscreened_plasma_energy_over_polarisations_eV": 1.21, "polarisation_of_plasmon_and_onset": "along c", "lowest_plasmon_eV": 12.02, "interband_onset_eV": null, "reflectance_percent": {"450 nm": 40, "550 nm": 40, "633 nm": 35, "650 nm": 35}, "permittivity_at_633_nm": {"ε1": 9.8, "ε2": 9.5}, "dip_in_reflectance": {"wavelength_nm": 660, "reflectance_percent": 35}, "interband_ε2": {"0.5 eV": 14, "0.75 eV": 19, "1 eV": 12, "1.25 eV": 10, "1.5 eV": 12, "2 eV": 9.5, "3 eV": 14, "5 eV": 7.3}, "colour_CIELAB": {"L*": 69, "a*": -5, "b*": -1, "C*": 5}, "sunlight_absorbed_by_an_opaque_piece_percent": 60, "daylight_through_a_10_nm_film_percent": 33, "width_of_hyperbolic_range_eV": 0.0, "absorption_of_a_small_sphere_in_water_um2_per_um3": {"400 to 700 nm": 10, "700 to 1350 nm": 5.7}, "mean_interband_ε2_from_800_to_2500_nm": 13}, "structure": {"cell": {"a": 8.305, "b": 9.745, "c": 14.239}, "sites": [["Ba", "8h", 0, 0.2459, 0], ["Sr", "8f", 0.25, 0.25, 0.25], ["Cu", "8i", 0, 0, 0.3326], ["Si", "8i", 0, 0, 0.1691], ["Si", "16n", 0.2484, 0, 0.4148]], "relaxed_in": "r²SCAN", "starting_structure": "a calculated one from the Open Quantum Materials Database"}, "ground_state": {"method": "r²SCAN", "program": "dft", "energy_above_hull_meV_per_atom": 4, "magnetic_order": "none"}, "notes_on_the_results": {"notes": ["The free electrons' plasma energy is 1.64 eV (1.7 along a, 1.2 along b and 1.9 along c). The plasmon is given for light polarised along c, where the crystal conducts best. That polarisation's ε₁ first rises through zero at 0.37 eV, but with an ε₂ of 27 that is too damped to count as a plasmon. The lowest zero that is sharp, or has little loss, is the plasmon at 12.02 eV.", "Up to 8 eV, the mean ε₂ of the transitions between bands has local peaks of 19 at 0.8 eV, 14 at 2.4 eV and 15 at 3.3 eV. For light polarised along c, the ε₂ of the transitions between bands is already over 1 at 0.3 eV, the lowest energy that is looked at, so no onset is given. A clear window, in which it stays under 1 just above the plasmon, is looked for only where the plasmon lies under 5 eV.", "At 633 nm, by axis, ε is 11 + 11i along a, 7.2 + 4.2i along b and 11 + 13i along c. Depending on the polarisation, it reflects 40% along a, 25% along b and 41% along c, a contrast of 16 points.", "Between 0.5 and 5 eV, a small sphere of it in water absorbs with its most prominent peak at 1.04 eV, where its cross-section for each volume is 6.0 μm² per μm³ and ε is 2.5 + 8.7i for the polarisation that absorbs most. By 5 eV that cross-section has risen further, to 68. The sphere's plasmon needs ε₁ near −3.5 and a small ε₂.", "From 3.33 eV to 5.77 eV, ε₁ is negative for one polarisation and positive for another, and that is the widest of several such stretches. But to count as hyperbolic it has to be larger in size than ε₂ in both, and no such range is 0.05 eV wide. Within that stretch it comes nearest at 4.72 eV, where ε is −3.2 + 7.4i along a, 4.5 + 8.3i along b and −4.2 + 7.7i along c."]}, "run_times": {"this_property": ["r²SCAN single point with independent-particle optics (12 atoms, 243 k-points, 101 empty bands): 30 min on 4 vCPUs (AMD EPYC)."]}}